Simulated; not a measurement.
{"series": "HfO2 with n Sr on cation sites and n anion vacancies, in a cell of 32 formula units, as a (001) film at +2% strain", "what_changes": "the number n", "about": "These values are gathered from the members' own records, and the series may have further members that aren't given here. A pair of members is compared in the methods that have both. The methods disagree on it if two put it in opposite orders, each by more than any stated margin, and it's otherwise too close to tell if one is within that margin. Signs are counted likewise. A percentage is null where the mean size is within the margin. Agreement between methods doesn't show that they're right.", "quantities": [{"quantity": "the monoclinic (P2₁/c) phase's energy over that of the polar phase in the film's named orientation, in meV per formula unit", "methods_and_checks": ["DFT, from structures that the learned potential PET-MAD proposed. Each semilocal functional has its own relaxations, and any other method is a single point on those of r²SCAN+rVV10. A film is a bulk cell, strained from its own composition's stress-free polar phase. This phase takes its lowest orientation on that plane in r²SCAN+rVV10, while the polar one that it's set against isn't turned. The other methods mostly keep that orientation, which needn't be their lowest. The nearest checks against measurements follow, for r²SCAN+rVV10. The tetragonal phase's energy over the monoclinic's at 0 K, against the heats of that change in hot HfO2 and ZrO2: 28% too high on 2 values (mark 30%); the change is 98% off. This missed our marks. Whether the dopants with which one lab found a high remanent polarisation (Y, La, Sr, Ba, Nd, Sm and Er) favour polar over monoclinic HfO2, at 6.25%, more than those with a low one (Al, Ga, In, Mg, Co and Ni): 42 of 42 pairs go the right way. This met our marks. The order within either group wasn't tested. Which way HfO2's phases move with more Y, Sr, Ba, Mg or Ce, against experiment: 5 of 6 go the right way. This met our marks. The wrong one is Mg's."], "members": [{"member": "n = 0 (Hf32O64)", "r²SCAN+rVV10": -77.5, "r²SCAN": -95.2, "PBEsol": -92.9, "LDA": -82.9, "HSE06": -94.9, "RPA@r²SCAN": -79.7}, {"member": "n = 1 (Hf31SrO63)", "r²SCAN+rVV10": -60.8, "r²SCAN": -78.1, "PBEsol": -76.5, "LDA": -66.2, "HSE06": -78.3}, {"member": "n = 2 (Hf30Sr2O62)", "r²SCAN": -52.5, "PBEsol": -51.0, "LDA": -38.4, "HSE06": -54.4}]}, {"quantity": "the best-oriented polar phase's energy over that of the polar phase in the film's named orientation, in meV per formula unit", "methods_and_checks": ["DFT, from structures that the learned potential PET-MAD proposed. Each semilocal functional has its own relaxations, and any other method is a single point on those of r²SCAN+rVV10. A film is a bulk cell, strained from its own composition's stress-free polar phase. This phase takes its lowest orientation on that plane in r²SCAN+rVV10, while the polar one that it's set against isn't turned. The other methods mostly keep that orientation, which needn't be their lowest. The nearest checks against measurements follow, for r²SCAN+rVV10. The tetragonal phase's energy over the monoclinic's at 0 K, against the heats of that change in hot HfO2 and ZrO2: 28% too high on 2 values (mark 30%); the change is 98% off. This missed our marks. Whether the dopants with which one lab found a high remanent polarisation (Y, La, Sr, Ba, Nd, Sm and Er) favour polar over monoclinic HfO2, at 6.25%, more than those with a low one (Al, Ga, In, Mg, Co and Ni): 42 of 42 pairs go the right way. This met our marks. The order within either group wasn't tested. Which way HfO2's phases move with more Y, Sr, Ba, Mg or Ce, against experiment: 5 of 6 go the right way. This met our marks. The wrong one is Mg's."], "members": [{"member": "n = 0 (Hf32O64)", "r²SCAN+rVV10": -13.2, "r²SCAN": -13.3, "PBEsol": -11.8, "LDA": -11.4, "HSE06": -10.2, "RPA@r²SCAN": -13.4}, {"member": "n = 1 (Hf31SrO63)", "r²SCAN+rVV10": -16.1, "r²SCAN": -15.9, "PBEsol": -14.8, "LDA": -15.0, "HSE06": -11.8}, {"member": "n = 2 (Hf30Sr2O62)", "r²SCAN+rVV10": -19.1, "r²SCAN": -18.4, "PBEsol": -17.9, "LDA": -18.6, "HSE06": -12.6}], "agreement": {"margin": 2.0, "all methods": {"on_each_member's_sign": {"agree": 3, "disagree": 0}, "on_each_pair's_order": {"agree": 1, "disagree": 0, "too_close_to_tell": 2}}, "r²SCAN against r²SCAN+rVV10": {"on_each_member's_sign": {"agree": 3, "disagree": 0}, "on_each_pair's_order": {"agree": 3, "disagree": 0}, "mean_difference": 0.267, "mean_absolute_difference_as_percent_of_the_mean_size": 2.1, "mean_absolute_difference_in_changes_between_members_as_percent_of_their_mean_size": 13.6}, "PBEsol against r²SCAN+rVV10": {"on_each_member's_sign": {"agree": 3, "disagree": 0}, "on_each_pair's_order": {"agree": 3, "disagree": 0}, "mean_difference": 1.3, "mean_absolute_difference_as_percent_of_the_mean_size": 8.1, "mean_absolute_difference_in_changes_between_members_as_percent_of_their_mean_size": 3.4}, "LDA against r²SCAN+rVV10": {"on_each_member's_sign": {"agree": 3, "disagree": 0}, "on_each_pair's_order": {"agree": 3, "disagree": 0}, "mean_difference": 1.13, "mean_absolute_difference_as_percent_of_the_mean_size": 7.0, "mean_absolute_difference_in_changes_between_members_as_percent_of_their_mean_size": 22.0}, "HSE06 against r²SCAN+rVV10": {"on_each_member's_sign": {"agree": 3, "disagree": 0}, "on_each_pair's_order": {"agree": 1, "disagree": 0, "too_close_to_tell": 2}, "mean_difference": 4.6, "mean_absolute_difference_as_percent_of_the_mean_size": 28.5, "mean_absolute_difference_in_changes_between_members_as_percent_of_their_mean_size": 59.3}}}, {"quantity": "the polar phase's gap, in eV", "methods_and_checks": ["DFT, from structures that the learned potential PET-MAD proposed. Each semilocal functional has its own relaxations, and any other method is a single point on those of r²SCAN+rVV10. A film is a bulk cell, strained from its own composition's stress-free polar phase. The gap counts a defect's level. The nearest checks against measurements follow. The HSE06 gap, against a film of Hf0.5Zr0.5O2: 6% too high on 1 value (mark 10%). This met our marks."], "members": [{"member": "n = 0 (Hf32O64)", "r²SCAN+rVV10": 4.97, "r²SCAN": 5.01, "PBEsol": 4.39, "LDA": 4.36, "HSE06": 6.14, "G₀W₀@r²SCAN": 6.44}, {"member": "n = 1 (Hf31SrO63)", "r²SCAN+rVV10": 4.01, "r²SCAN": 4.11, "PBEsol": 3.58, "LDA": 3.49, "HSE06": 5.14}, {"member": "n = 2 (Hf30Sr2O62)", "r²SCAN+rVV10": 4.0, "r²SCAN": 4.07, "PBEsol": 3.54, "LDA": 3.49, "HSE06": 5.11}], "agreement": {"margin": 0.03, "all methods": {"on_each_member's_sign": {"agree": 3, "disagree": 0}, "on_each_pair's_order": {"agree": 2, "disagree": 0, "too_close_to_tell": 1}}, "r²SCAN against r²SCAN+rVV10": {"on_each_member's_sign": {"agree": 3, "disagree": 0}, "on_each_pair's_order": {"agree": 2, "disagree": 0, "too_close_to_tell": 1}, "mean_difference": 0.07, "mean_absolute_difference_as_percent_of_the_mean_size": 1.6, "mean_absolute_difference_in_changes_between_members_as_percent_of_their_mean_size": 6.2}, "PBEsol against r²SCAN+rVV10": {"on_each_member's_sign": {"agree": 3, "disagree": 0}, "on_each_pair's_order": {"agree": 2, "disagree": 0, "too_close_to_tell": 1}, "mean_difference": -0.49, "mean_absolute_difference_as_percent_of_the_mean_size": 11.3, "mean_absolute_difference_in_changes_between_members_as_percent_of_their_mean_size": 15.5}, "LDA against r²SCAN+rVV10": {"on_each_member's_sign": {"agree": 3, "disagree": 0}, "on_each_pair's_order": {"agree": 2, "disagree": 0, "too_close_to_tell": 1}, "mean_difference": -0.547, "mean_absolute_difference_as_percent_of_the_mean_size": 12.6, "mean_absolute_difference_in_changes_between_members_as_percent_of_their_mean_size": 10.3}, "HSE06 against r²SCAN+rVV10": {"on_each_member's_sign": {"agree": 3, "disagree": 0}, "on_each_pair's_order": {"agree": 2, "disagree": 0, "too_close_to_tell": 1}, "mean_difference": 1.14, "mean_absolute_difference_as_percent_of_the_mean_size": 26.3, "mean_absolute_difference_in_changes_between_members_as_percent_of_their_mean_size": 6.2}}}, {"quantity": "the barrier to uniform reversal by the tetragonal structure, in meV per formula unit", "methods_and_checks": ["DFT, from structures that the learned potential PET-MAD proposed. Each semilocal functional has its own relaxations, and any other method is a single point on those of r²SCAN+rVV10. A film is a bulk cell, strained from its own composition's stress-free polar phase. A barrier is its top over the starting state, so it leaves out the larger climb from any lower structure on the way. Barriers have no measured values. The nearest checks against measurements follow, for r²SCAN+rVV10. The steepest slope of a uniform reversal's energy against its polarisation, on the route where it's least, against the coercive fields along c of (111) HfO2 films with Ce, Y or Zr: 7.7 times as large on 5 values (mark 50%). This missed our marks. Films switch by nuclei and moving walls."], "members": [{"member": "n = 0 (Hf32O64)", "r²SCAN+rVV10": 84.6, "r²SCAN": 82.1, "PBEsol": 81.0, "LDA": 84.7, "HSE06": 83.1, "RPA@r²SCAN": 90.3}, {"member": "n = 1 (Hf31SrO63)", "note": "Its own record lists a doubt. In PBEsol the band by the tetragonal structure falls into another phase, and has its top between two forms of that, so its top (53.5 meV per formula unit) isn't counted as this route's barrier.", "r²SCAN+rVV10": 60.8, "r²SCAN": 52.7, "LDA": 63.5, "HSE06": 53.6}, {"member": "n = 2 (Hf30Sr2O62)", "note": "No value, as the reversed state relaxed to a structure nearer to the tetragonal phase."}], "agreement": {"margin": 2.0, "all methods": {"on_each_member's_sign": {"agree": 2, "disagree": 0}, "on_each_pair's_order": {"agree": 1, "disagree": 0}}, "r²SCAN against r²SCAN+rVV10": {"on_each_member's_sign": {"agree": 2, "disagree": 0}, "on_each_pair's_order": {"agree": 1, "disagree": 0}, "mean_difference": -5.3, "mean_absolute_difference_as_percent_of_the_mean_size": 7.3, "mean_absolute_difference_in_changes_between_members_as_percent_of_their_mean_size": 23.5}, "LDA against r²SCAN+rVV10": {"on_each_member's_sign": {"agree": 2, "disagree": 0}, "on_each_pair's_order": {"agree": 1, "disagree": 0}, "mean_difference": 1.4, "mean_absolute_difference_as_percent_of_the_mean_size": 1.9, "mean_absolute_difference_in_changes_between_members_as_percent_of_their_mean_size": 10.9}, "HSE06 against r²SCAN+rVV10": {"on_each_member's_sign": {"agree": 2, "disagree": 0}, "on_each_pair's_order": {"agree": 1, "disagree": 0}, "mean_difference": -4.35, "mean_absolute_difference_as_percent_of_the_mean_size": 6.0, "mean_absolute_difference_in_changes_between_members_as_percent_of_their_mean_size": 23.9}}}, {"quantity": "the barrier to uniform reversal across the cation planes, in meV per formula unit", "methods_and_checks": ["DFT, from structures that the learned potential PET-MAD proposed. Each semilocal functional has its own relaxations, and any other method is a single point on those of r²SCAN+rVV10. A film is a bulk cell, strained from its own composition's stress-free polar phase. A barrier is its top over the starting state, so it leaves out the larger climb from any lower structure on the way. Barriers have no measured values. The nearest checks against measurements follow, for r²SCAN+rVV10. The steepest slope of a uniform reversal's energy against its polarisation, on the route where it's least, against the coercive fields along c of (111) HfO2 films with Ce, Y or Zr: 7.7 times as large on 5 values (mark 50%). This missed our marks. Films switch by nuclei and moving walls."], "members": [{"member": "n = 0 (Hf32O64)", "r²SCAN+rVV10": 169.7, "r²SCAN": 190.6, "PBEsol": 171.2, "LDA": 158.1, "HSE06": 208.5, "RPA@r²SCAN": 174.3}, {"member": "n = 1 (Hf31SrO63)", "r²SCAN+rVV10": 164.9, "r²SCAN": 183.4, "PBEsol": 165.8, "LDA": 155.0, "HSE06": 199.7}, {"member": "n = 2 (Hf30Sr2O62)", "r²SCAN+rVV10": 147.1, "r²SCAN": 161.4, "PBEsol": 146.1, "LDA": 138.8, "HSE06": 174.8}], "agreement": {"margin": 2.0, "all methods": {"on_each_member's_sign": {"agree": 3, "disagree": 0}, "on_each_pair's_order": {"agree": 3, "disagree": 0}}, "r²SCAN against r²SCAN+rVV10": {"on_each_member's_sign": {"agree": 3, "disagree": 0}, "on_each_pair's_order": {"agree": 3, "disagree": 0}, "mean_difference": 17.9, "mean_absolute_difference_as_percent_of_the_mean_size": 11.1, "mean_absolute_difference_in_changes_between_members_as_percent_of_their_mean_size": 29.2}, "PBEsol against r²SCAN+rVV10": {"on_each_member's_sign": {"agree": 3, "disagree": 0}, "on_each_pair's_order": {"agree": 3, "disagree": 0}, "mean_difference": 0.467, "mean_absolute_difference_as_percent_of_the_mean_size": 0.7, "mean_absolute_difference_in_changes_between_members_as_percent_of_their_mean_size": 11.1}, "LDA against r²SCAN+rVV10": {"on_each_member's_sign": {"agree": 3, "disagree": 0}, "on_each_pair's_order": {"agree": 3, "disagree": 0}, "mean_difference": -9.93, "mean_absolute_difference_as_percent_of_the_mean_size": 6.2, "mean_absolute_difference_in_changes_between_members_as_percent_of_their_mean_size": 14.6}, "HSE06 against r²SCAN+rVV10": {"on_each_member's_sign": {"agree": 3, "disagree": 0}, "on_each_pair's_order": {"agree": 3, "disagree": 0}, "mean_difference": 33.8, "mean_absolute_difference_as_percent_of_the_mean_size": 21.0, "mean_absolute_difference_in_changes_between_members_as_percent_of_their_mean_size": 49.1}}}, {"quantity": "the barrier on the lowest free path found, in meV per formula unit", "methods_and_checks": ["DFT, from structures that the learned potential PET-MAD proposed. Each semilocal functional has its own relaxations, and any other method is a single point on those of r²SCAN+rVV10. A film is a bulk cell, strained from its own composition's stress-free polar phase. A barrier is its top over the starting state, so it leaves out the larger climb from any lower structure on the way. On a free path the rows of atoms needn't reverse in step, so its barrier depends on the cell's size. The main method is r²SCAN+rVV10. The other methods have only the saddle that is highest in the main one. Barriers have no measured values. The nearest checks against measurements follow, for r²SCAN+rVV10. The steepest slope of a uniform reversal's energy against its polarisation, on the route where it's least, against the coercive fields along c of (111) HfO2 films with Ce, Y or Zr: 7.7 times as large on 5 values (mark 50%). This missed our marks. Films switch by nuclei and moving walls."], "members": [{"member": "n = 0 (Hf32O64)", "note": "Its rows are in step at its top. Its own record lists a doubt. In PET-MAD the free path passes through a structure 68 meV per formula unit below both polar states. The barrier that is given counts from the start, and the climb out of that structure is larger. On the free path HSE06 has only a point at the r²SCAN+rVV10 top, and is much lower there. Its own top may lie elsewhere on that path and be higher.", "r²SCAN+rVV10": 30.8, "r²SCAN": 17.7, "PBEsol": 26.7, "LDA": 43.5, "HSE06": 16.4}, {"member": "n = 1 (Hf31SrO63)", "note": "Its rows are in step at its top. Its own record lists a doubt. In PET-MAD the free path passes through a structure 63 meV per formula unit below both polar states. The barrier that is given counts from the start, and the climb out of that structure is larger. On the free path HSE06 has only a point at the r²SCAN+rVV10 top, and is much lower there. Its own top may lie elsewhere on that path and be higher.", "r²SCAN+rVV10": 19.7, "r²SCAN": 13.4, "PBEsol": 16.9, "LDA": 25.4, "HSE06": 13.4}, {"member": "n = 2 (Hf30Sr2O62)", "note": "Not every route had a reversed state to search towards. Its own record lists a doubt. In PET-MAD the free path passes through a structure 34 meV per formula unit below both polar states. The barrier that is given counts from the start, and the climb out of that structure is larger.", "r²SCAN+rVV10": 29.7, "r²SCAN": 29.5, "PBEsol": 25.7, "LDA": 27.5, "HSE06": 29.5}], "agreement": {"margin": 2.0, "all methods": {"on_each_member's_sign": {"agree": 3, "disagree": 0}, "on_each_pair's_order": {"agree": 2, "disagree": 1}}, "r²SCAN against r²SCAN+rVV10": {"on_each_member's_sign": {"agree": 3, "disagree": 0}, "on_each_pair's_order": {"agree": 2, "disagree": 0, "too_close_to_tell": 1}, "mean_difference": -6.53, "mean_absolute_difference_as_percent_of_the_mean_size": 24.4, "mean_absolute_difference_in_changes_between_members_as_percent_of_their_mean_size": 116.2}, "PBEsol against r²SCAN+rVV10": {"on_each_member's_sign": {"agree": 3, "disagree": 0}, "on_each_pair's_order": {"agree": 2, "disagree": 0, "too_close_to_tell": 1}, "mean_difference": -3.63, "mean_absolute_difference_as_percent_of_the_mean_size": 13.6, "mean_absolute_difference_in_changes_between_members_as_percent_of_their_mean_size": 11.7}, "LDA against r²SCAN+rVV10": {"on_each_member's_sign": {"agree": 3, "disagree": 0}, "on_each_pair's_order": {"agree": 2, "disagree": 0, "too_close_to_tell": 1}, "mean_difference": 5.4, "mean_absolute_difference_as_percent_of_the_mean_size": 25.7, "mean_absolute_difference_in_changes_between_members_as_percent_of_their_mean_size": 134.2}, "HSE06 against r²SCAN+rVV10": {"on_each_member's_sign": {"agree": 3, "disagree": 0}, "on_each_pair's_order": {"agree": 2, "disagree": 0, "too_close_to_tell": 1}, "mean_difference": -6.97, "mean_absolute_difference_as_percent_of_the_mean_size": 26.1, "mean_absolute_difference_in_changes_between_members_as_percent_of_their_mean_size": 127.9}}}, {"quantity": "the polarisation that reverses by the tetragonal structure, in μC/cm²", "methods_and_checks": ["DFT, from structures that the learned potential PET-MAD proposed. Each semilocal functional has its own relaxations, and any other method is a single point on those of r²SCAN+rVV10. A film is a bulk cell, strained from its own composition's stress-free polar phase. The nearest checks against measurements follow, for r²SCAN+rVV10. The polarisation by the tetragonal route, against spontaneous ones inferred from Y-doped HfO2 films: 12% off on 3 values (mark 20%). This met our marks. That polarisation, against √3 times the remanent one of (111) HfO2 films with Ce, Y or Zr: 2.1 times as large on 5 values (mark 20%); the changes are 46% off; 2 of 2 go the right way. This missed our marks. A remanent value counts only the part of a film that is polar and switches."], "members": [{"member": "n = 0 (Hf32O64)", "r²SCAN+rVV10": 46.4, "r²SCAN": 43.9, "PBEsol": 47.1, "LDA": 50.6}, {"member": "n = 1 (Hf31SrO63)", "r²SCAN+rVV10": 42.0, "r²SCAN": 39.2, "PBEsol": 42.6, "LDA": 46.2}, {"member": "n = 2 (Hf30Sr2O62)", "note": "No value, as the reversed state relaxed to a structure nearer to the tetragonal phase."}], "agreement": {"margin": 0.3, "all methods": {"on_each_member's_sign": {"agree": 2, "disagree": 0}, "on_each_pair's_order": {"agree": 1, "disagree": 0}}, "r²SCAN against r²SCAN+rVV10": {"on_each_member's_sign": {"agree": 2, "disagree": 0}, "on_each_pair's_order": {"agree": 1, "disagree": 0}, "mean_difference": -2.65, "mean_absolute_difference_as_percent_of_the_mean_size": 6.0, "mean_absolute_difference_in_changes_between_members_as_percent_of_their_mean_size": 6.8}, "PBEsol against r²SCAN+rVV10": {"on_each_member's_sign": {"agree": 2, "disagree": 0}, "on_each_pair's_order": {"agree": 1, "disagree": 0}, "mean_difference": 0.65, "mean_absolute_difference_as_percent_of_the_mean_size": 1.5, "mean_absolute_difference_in_changes_between_members_as_percent_of_their_mean_size": 2.3}, "LDA against r²SCAN+rVV10": {"on_each_member's_sign": {"agree": 2, "disagree": 0}, "on_each_pair's_order": {"agree": 1, "disagree": 0}, "mean_difference": 4.2, "mean_absolute_difference_as_percent_of_the_mean_size": 9.5, "mean_absolute_difference_in_changes_between_members_as_percent_of_their_mean_size": 0.0}}}, {"quantity": "the polarisation that reverses across the cation planes, in μC/cm²", "methods_and_checks": ["DFT, from structures that the learned potential PET-MAD proposed. Each semilocal functional has its own relaxations, and any other method is a single point on those of r²SCAN+rVV10. A film is a bulk cell, strained from its own composition's stress-free polar phase. The nearest checks against measurements follow, for r²SCAN+rVV10. The polarisation by the tetragonal route, against spontaneous ones inferred from Y-doped HfO2 films: 12% off on 3 values (mark 20%). This met our marks. That polarisation, against √3 times the remanent one of (111) HfO2 films with Ce, Y or Zr: 2.1 times as large on 5 values (mark 20%); the changes are 46% off; 2 of 2 go the right way. This missed our marks. A remanent value counts only the part of a film that is polar and switches."], "members": [{"member": "n = 0 (Hf32O64)", "r²SCAN+rVV10": 70.9, "r²SCAN": 72.8, "PBEsol": 70.3, "LDA": 68.8}, {"member": "n = 1 (Hf31SrO63)", "r²SCAN+rVV10": 68.9, "r²SCAN": 71.2, "PBEsol": 68.6, "LDA": 66.8}, {"member": "n = 2 (Hf30Sr2O62)", "r²SCAN+rVV10": 66.2, "r²SCAN": 68.4, "PBEsol": 66.1, "LDA": 64.3}], "agreement": {"margin": 0.3, "all methods": {"on_each_member's_sign": {"agree": 3, "disagree": 0}, "on_each_pair's_order": {"agree": 3, "disagree": 0}}, "r²SCAN against r²SCAN+rVV10": {"on_each_member's_sign": {"agree": 3, "disagree": 0}, "on_each_pair's_order": {"agree": 3, "disagree": 0}, "mean_difference": 2.13, "mean_absolute_difference_as_percent_of_the_mean_size": 3.1, "mean_absolute_difference_in_changes_between_members_as_percent_of_their_mean_size": 8.5}, "PBEsol against r²SCAN+rVV10": {"on_each_member's_sign": {"agree": 3, "disagree": 0}, "on_each_pair's_order": {"agree": 3, "disagree": 0}, "mean_difference": -0.333, "mean_absolute_difference_as_percent_of_the_mean_size": 0.5, "mean_absolute_difference_in_changes_between_members_as_percent_of_their_mean_size": 10.6}, "LDA against r²SCAN+rVV10": {"on_each_member's_sign": {"agree": 3, "disagree": 0}, "on_each_pair's_order": {"agree": 3, "disagree": 0}, "mean_difference": -2.03, "mean_absolute_difference_as_percent_of_the_mean_size": 3.0, "mean_absolute_difference_in_changes_between_members_as_percent_of_their_mean_size": 4.3}}}]}